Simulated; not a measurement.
{"formula": "CaPt5", "space_group": "P6/mmm", "property": "orbital make-up of the electronic states", "method": {"name": "r²SCAN, with Löwdin's projections of the states", "program": "our DFT code", "known_error": "In our tests on 61 crystals, our DFT code and VASP agreed within 0.05 eV on a centre and 1 point on a share nine times in ten, but another choice of orbitals often changes a share by 10 to 60% of itself, and typically moves a centre by 0.1 eV, or by 0.3 for an early metal's d and 0.7 for a metal's p."}, "notes": ["Our DFT code projects the states on free atoms' orbitals, made orthogonal by Löwdin's method, and our own script averages over energy, so counts and shares are approximate.", "A shell's centre is the mean energy of the middle 80% of its filled states, over all its element's atoms, and its marks are the means around their 10% and 90% points. Its count includes its share of the bonds, so a formally empty shell has one too.", "Energies are from the Fermi level, and states are counted down to −12 eV. A shell may have gaps between its marks, so its centre is a mean and needn't be a level. Weight in a distant band can pull a mark far out, and the centre too.", "Densities of states are of both spins, and are converged to about 5%, except beside narrow peaks and in dips. Those at the Fermi level are averaged over about 0.1 eV, so beside a steep edge they take in its tail.", "The rest of the states lies in shells that aren't named, such as most elements' outer s, or in no orbital, as between the atoms. Most metals' empty p shells aren't projected on, so their neighbours' counts and shares take in part of that weight.", "The empty d shell of Ca is projected on for the shares, and not for the counts.", "The d shell of Ca is wide enough to take in part of the neighbours' states, so its weight at the Fermi level can be too high.", "These states are calculated without spin–orbit coupling, which would split Pt 5d."], "structure": {"cell": {"a": 5.353, "c": 4.386}, "sites": [["Ca", "1a", 0, 0, 0], ["Pt", "2c", "1/3", "2/3", 0], ["Pt", "3g", 0.5, 0, 0.5]], "relaxed_in": "r²SCAN", "starting_structure": "a calculated one from the Materials Project"}, "values": {"filled_shells": {"Pt 5d": {"electrons_per_atom": 9.0, "centre_eV": -3.27, "lower_mark_eV": -5.8, "upper_mark_eV": -1.0}}, "states_at_the_fermi_level_per_eV_per_atom": 0.52, "mean_states_per_eV_per_atom_in_ranges_from_the_fermi_level": {"−1.5 to 0 eV": 1.14, "−0.3 to 0 eV": 0.48, "0 to 0.3 eV": 0.65, "0 to 1.5 eV": 0.46}, "shares_at_the_fermi_level_percent": {"Pt 5d": 84, "Ca 3d": 2, "the rest": 13}, "states_at_the_fermi_level_per_eV_per_atom_of_its_element": {"Ca 3d": 0.077, "Pt 5d": 0.53}}, "ground_state": {"method": "r²SCAN", "program": "our DFT code", "energy_above_hull_meV_per_atom": 0, "magnetic_order": "none"}, "notes_on_the_results": {"notes": ["Within 1.5 eV of the Fermi level the density of states, per eV and atom and averaged over about 0.1 eV, is highest (2.08) at the lower end of that range. Within 1.5 eV of the Fermi level it is lowest (0.20) at +1.00 eV."]}, "run_times": {"this_property": ["Our DFT code, r²SCAN single point with density of states, 2 runs (6 atoms, 8×8×8 k-mesh, 2,940-point k-mesh for the density of states): 26 to 35 s each on 4 vCPUs.", "Of these, the runs added for the analysis of the shells used 2.3 vCPU-minutes.", "Of these, the runs added for the analysis of the Fermi level used 1.7 vCPU-minutes."]}}